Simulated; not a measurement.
{"formula": "Sr11In3Al4", "space_group": "Fm-3m", "property": "surface energy and work function", "of": {"face": "(1 0 0)", "terminations": ["4 Sr, with 4 Sr at 0.66 Å and 4 Al at 1.12 Å beneath it as cut", "Sr6In4, with 4 Sr at 2.30 Å beneath it as cut"]}, "method": {"name": "r²SCAN on a slab", "program": "dft", "known_error": "In our r²SCAN tests on four faces of Fe and Ni, work functions were 0.25 to 1.0 eV too low, and Fe's mean surface energy matched measurement; other magnets' are untested."}, "notes": ["The slab was started in the crystal's magnetic order, and no other was tried at the face.", "The surface stress is rough: in our test on one face of a metal, it went from 0.8 to 1.9 N/m with the mesh and the thickness.", "The cut breaks 15.6 Sr–Sr (3.99 to 4.25 Å), 8.4 Sr–In (3.55 to 3.84 Å) and 2.6 Sr–Al (3.49 Å) bonds per nm², for the two new faces together.", "The slab's two sides differ, so its energy and stress are their means, and any pair of numbers is in the order of the terminations.", "The slab is bare and stoichiometric. A learned potential (PET-OMat) chose its cut and starting positions, from which r²SCAN relaxed it, with its middle held. A reconstruction may have been missed, and no other thickness was tried."], "caution": "The crystal's structure or ground state is in some doubt; see the notes after the results.", "values": {"mean_surface_energy_J_per_m2": 0.53, "work_function_eV": [2.43, 2.93], "mean_tensile_surface_stress_averaged_over_directions_N_per_m": 0.5, "outer_atoms_move_out_from_slab_middle_A": [{"Sr": -0.1}, {"Sr": {"least": -0.07, "greatest": 0.29}, "In": -0.14}]}, "structure": {"cell": {"a": 17.556}, "sites": [["Sr", "4a", 0, 0, 0], ["Sr", "4b", 0.5, 0.5, 0.5], ["Sr", "32f", 0.3689, 0.3689, 0.3689], ["Sr", "48h", 0, 0.1687, 0.1687], ["In", "24e", 0.2808, 0, 0], ["Al", "32f", 0.1952, 0.1952, 0.1952]], "relaxed_in": "r²SCAN", "starting_structure": "a calculated one from the Materials Project", "slab": {"atoms": 72, "thickness_A": 17.5, "surface_cell": {"a": 12.42, "b": 12.42, "gamma": 90.0}}}, "ground_state": {"method": "r²SCAN", "program": "dft", "energy_above_hull_meV_per_atom": 4, "magnetic_order": "antiferromagnetic"}, "notes_on_the_results": {"notes": ["The remaining notes are on the crystal's structure and ground state.", "DFT often gives a metal weak moments that the real one lacks, so this one's may not be real."]}, "run_times": {"this_property": ["The learned potential PET-OMat, first guess at the structure, which DFT may not use (72 atoms): 11 s on 4 vCPUs (AMD EPYC).", "The learned potential PET-OMat, screening and relaxations of candidate slabs, 4 runs: from 67 s (at most 96 atoms, 1 face) to 5.5 min (at most 156 atoms, 4 faces) on 16 vCPUs, summing to 9.3 min.", "r²SCAN relaxation in a fixed cell, 2 runs (144 atoms, 6 k-points, spin-polarised, cell with vacuum): 13 min (6 steps) and 20 min (5 steps) on 32 vCPUs (AMD EPYC).", "r²SCAN relaxation in a fixed cell, 3 runs (72 atoms, 9 k-points, spin-polarised, cell with vacuum): from 3.5 min (4 steps) to 7.7 min (6 steps) on 16 vCPUs (AMD EPYC), summing to 19 min.", "r²SCAN single point, 2 runs (144 atoms, 15 k-points, spin-polarised, cell with vacuum): 25 to 66 min each on 32 vCPUs (Intel Xeon).", "r²SCAN single point, 5 runs (72 atoms, spin-polarised): from 2.8 min (100 k-points) to 12 min (20 k-points, cell with vacuum) on 16 vCPUs (AMD EPYC), summing to 35 min.", "Together these used 83 vCPU-hours.", "These runs were for 4 cuts of its faces together."]}}